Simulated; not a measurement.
{"formula": "Bi2W2O9", "space_group": "Pbcn", "property": "point defect", "of": {"defect": "Nb on W's site"}, "method": {"name": "HSE06 supercell at one k-point, with the atoms held where r²SCAN left them after a search in PBEsol, and corrected for its size", "program": "VASP 6.6.1, with our DFT code for the band gap and the permittivities, and pydefect 0.10.1 for the correction", "known_error": "Only two deep acceptors' levels were checked, which were 0.06 and 0.13 eV deeper than measured."}, "notes": ["Where Nb has a partly filled d or f shell, its levels are less sure, since its structures and spins come from semilocal functionals, and a hybrid too can misplace such a shell.", "Only the nearest neighbours are listed, so longer bonds may be left out.", "In such a compound of Bi and W, HSE06's gap may be too wide as well as too narrow, and the levels' depths err with it."], "caution": "Some of these results are doubtful; see the notes after them.", "values": {"host_band_gap_eV": 3.57, "stable_charges": null, "transition_levels": [{"charges": "+2/-1", "above_valence_band_eV": null, "below_conduction_band_eV": null}]}, "structure": {"cell": {"a": 23.836, "b": 5.436, "c": 5.458}, "sites": [["Bi", "8d", 0.1963, 0.2282, 0.1342], ["W", "8d", 0.0764, 0.2543, 0.6666], ["O", "4c", 0, 0.6911, 0.25], ["O", "8d", 0.0655, 0.0424, 0.4254], ["O", "8d", 0.0879, 0.4694, 0.9937], ["O", "8d", 0.1515, 0.1809, 0.7268], ["O", "8d", 0.2498, 0.012, 0.4141]], "relaxed_in": "r²SCAN", "starting_structure": "a measured one from the Crystallography Open Database"}, "ground_state": {"method": "r²SCAN", "program": "our DFT code", "energy_above_hull_meV_per_atom": 0, "magnetic_order": "none"}, "notes_on_the_results": {"notes": ["Charges from +3 to −1 were calculated, in a supercell of 208 atoms whose images lie 10.9 Å apart. There, at one mean-value k-point, away from Γ, VASP relaxed 16 defect structures with PBEsol, and then, with r²SCAN, the best at each charge that the defect held. A relaxation stops, often at its first step in the second functional, once it is predicted to gain under 4 meV more in the first or 8 meV in the second, and that gain is counted. One that runs out of steps may have up to 50 meV left. The size correction (after Kumagai and Oba) uses a static permittivity of 31 to 56 by axis. Of two sites it is on the one that is lowest at a charge of −1, by 0.00 eV in PBEsol. Its other charges were started only there, and on another site its levels may differ.", "VASP then ran HSE06 on three of the defect's structures and on the perfect cell, with the atoms held. Those are the states that were stable in r²SCAN or might become so, with any other spin that lay lowest in PBEsol but that neither of the two could hold, and the hybrid hasn't tested any other charge. The valence-band top is the perfect cell's highest level, moved by r²SCAN's step from its k-point to the true top, and the gap of 3.6 eV is HSE06's by our DFT code. These values leave out spin–orbit coupling, which narrows the ground state's gap by 0.09 eV.", "The study in r²SCAN has these doubts. The closed shell at a charge of +1 came out unstable beside a stable open one, from whose structure it wasn't started. So a lower form or spin of it may have been missed, and its energy and levels aren't settled. A charge of 0 may be stable too, since there is only a bound on its energy. The hybrid ran only on its structures, so a level beside a charge of +1 isn't settled here either.", "As the Fermi level rises through the gap, the defect's charge seems to go from +2 to −1. (+2/−1) isn't settled: at a charge of 0, the search for a trapped hole found only one that has at most a quarter of its orbital on any one atom, and whose depth this method can't give. Such a carrier can still be a small polaron that one atom shares with its neighbours. By r²SCAN or r²SCAN+rVV10, with the self-interaction taken out, most that we examined had over two thirds of their orbital on seven atoms. Whatever that state's energy, the charges +1 and −1 cross 0.49 eV above the valence-band top and 3.08 eV below the conduction-band bottom, so the acceptor level is at least that deep. The charge of +2 may not be stable at all, since the state at a charge of 0 may lie lower.", "Counting from the valence-band top, the study from r²SCAN's energies, in the same gap, has (+2/−1) unsettled at 0.55 eV. Not all of that study's levels are settled.", "At a charge of −1, it has 6 O at 1.84 to 2.23 Å, where W had 6 O at 1.77 to 2.16 Å. At a charge of +2, with one unpaired electron and 90% of the atoms' spin on two O, it has 6 O at 1.89 to 2.24 Å, where W had 5 O at 1.77 to 2.15 Å, and lies 0.7 Å off the site, and one O atom has moved 1.1 Å off its site, and two O have formed a bond of 1.35 Å.", "At a charge of +2, HSE06 leaves a force of 1.1 eV/Å, net of any in the perfect cell, on an atom, so that state might gain up to some tenths of an eV by relaxing.", "These further numbers aren't settled. By HSE06's own states, at +2, +1 and −1, (+2/−1) lies 0.67 eV above the valence-band top.", "The remaining notes are on the crystal's structure and ground state.", "The crystal's relaxation began in space group Pna2_1 with 52 atoms in the primitive cell, and ended within 0.03 Å of the higher symmetry of space group Pbcn.", "Without spin–orbit coupling, a wide gap in r²SCAN of an oxide of Bi is typically within about 10% of the measured edge of absorption."]}, "run_times": {"this_property": ["Our DFT code, r²SCAN single point (52 atoms, 18 k-points): 45 s on 4 vCPUs (AMD EPYC).", "Our DFT code, r²SCAN single point (52 atoms, 50 k-points): 35 s on 16 vCPUs (AMD EPYC).", "Our DFT code, HSE06 single point with band energies (52 atoms, 18 k-points, bands at 4 k-points): 6.8 min on 32 vCPUs (AMD EPYC).", "Our DFT code, r²SCAN single point with band energies (52 atoms, 30 k-points, bands at 4 k-points): 36 s on 16 vCPUs (AMD EPYC).", "Our DFT code, r²SCAN DFPT Γ-point phonons, permittivity and Born charges with their ground state (52 atoms, 24 k-points, further k-points of its own for the field's response): 12 min on 16 vCPUs (AMD EPYC).", "pydefect, finite-size charge corrections, 29 runs: 2 to 21 s each on 4 vCPUs, summing to 2.3 min.", "Its runs, timed or not, include those on the perfect crystal, and the semilocal search for the defect's structures."]}}